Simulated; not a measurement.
{"formula": "Sm(SeO3)Cl", "space_group": "Pnma", "property": "effective masses", "method": {"name": "r²SCAN without spin–orbit coupling or phonons, as the bare bands' conductivity masses, averaged over each edge's carriers at 300 K", "program": "Our DFT code and BoltzTraP2 26.3.1"}, "notes": ["A carrier's mass is the harmonic mean over directions.", "The distance to the next band is the least at one k-point, among the states within 0.1 eV of the edge.", "Real 4f levels, which are left out, can lie within the gap, and then take the place of a band edge.", "Coordinates of k are in the reciprocal axes of the conventional cell.", "The remaining notes are on the crystal's structure and ground state.", "Sm is calculated as trivalent, with its 4f electrons held in the core, so their moment and levels are left out. Its PAW file is pslibrary's, regenerated with an added f projector that was set by agreement with VASP.", "Sm's empty 4f level may really lie below the conduction band, and narrow the gap.", "The gap in r²SCAN is usually too narrow, unless a real 4f level lies inside it."], "caution": "Some of these results are doubtful; see the notes after them.", "values": {"electron_mass_mₑ": 3.6, "electron_masses_by_direction_mₑ": {"along b": 1.6, "along c": 7.5, "along a": 12}, "electron_density_of_states_mass_mₑ": 15, "effective_density_of_conduction_states_at_300_K_per_cm3": 1.4e+21, "conduction_bottom_at": "near k = (0.49, 0.39, 0.5)", "distance_to_the_next_conduction_band_eV": 0.0, "hole_mass_mₑ": 5.7, "hole_masses_by_direction_mₑ": {"along a": 3.4, "along c": 7.8, "along b": 9.5}, "hole_density_of_states_mass_mₑ": 8.7, "effective_density_of_valence_states_at_300_K_per_cm3": 6.4e+20, "valence_top_at": "zone-boundary point k = (0.5, 0, 0)", "distance_to_the_next_valence_band_eV": 0.0}, "structure": {"cell": {"a": 7.38, "b": 7.104, "c": 8.974}, "sites": [["Sm", "4c", 0.1087, 0.25, 0.0382], ["Se", "4c", 0.213, 0.25, 0.6308], ["Cl", "4c", 0.4438, 0.25, 0.1823], ["O", "4c", 0.2519, 0.25, 0.8145], ["O", "8d", 0.143, 0.5754, 0.0688]], "relaxed_in": "r²SCAN", "starting_structure": "a calculated one from the Materials Project"}, "ground_state": {"method": "r²SCAN", "program": "our DFT code", "energy_above_hull_meV_per_atom": 0, "magnetic_order_without_4f_moments": "none"}, "notes_on_the_results": {"notes": ["The conduction band comes within 0.02 eV of its bottom at a point near k = (0.33, 0.36, 0.37) too.", "Two bands meet at the conduction bottom.", "Two bands meet at the valence top."], "on_the_method": {"known_error": "We have no test on bands as narrow as its electrons' and holes', whose masses depend strongly on the functional, and whose real carriers often hop as small polarons."}}, "run_times": {"this_property": ["Our DFT code, r²SCAN single point with band energies, 6 runs (24 atoms, 24 k-points): from 12 s (bands at 30 k-points) to 38 s (bands at 320 k-points) on 16 vCPUs (AMD EPYC), summing to 2.5 min.", "Our DFT code, r²SCAN single point with band energies (24 atoms, 24 k-points, bands at 1 k-point): 18 s on 4 vCPUs (AMD EPYC).", "BoltzTraP2, band interpolation and Boltzmann transport (24 atoms, 12 bands, 675 irreducible k-points): 13 s on 4 vCPUs (Intel Xeon).", "Together these used 43 vCPU-minutes."]}}